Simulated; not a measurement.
{"step": "RhCl(CO)2* → Rh(CO)2* + Cl*", "covered_by": "NH*, 8 in the cell, or 7.5 a nm²", "face": "Rh(211)", "about": "Part of a network of reactions for the thermal atomic layer deposition of Rh on itself. The slab was cut from the crystal at rev-vdW-DF2's lattice (a = 3.811 Å), and is 8.4 Å thick, with its lowest 50% of atoms held. It has (111) terraces three atoms wide, between (100) steps. In rev-vdW-DF2's tests of this slab with Cl, CO and an adatom, a finer k-mesh than the energies' moved an energy of adsorption by up to 0.02 eV (1.3%), a wider cell (where the site was the same) by 0.006 eV (0.4%), and more held layers by 0.03 eV (1.7%), where the percentages are of those energies' mean size. The clean slab has no moment in rev-vdW-DF2, but r²SCAN+rVV10 has a magnetic state that is 2 meV an atom lower, which isn't used.", "method": "Plane-wave PAW DFT in our DFT code. rev-vdW-DF2 made the structures and vibrations, from starts that learned potentials proposed, and r²SCAN+rVV10, optB88-vdW and RPBE are single points on those structures. optB88-vdW is close kin to rev-vdW-DF2, so their agreement shows little. RPBE has no dispersion, so it binds large fragments too weakly, to the slab and to each other. A star marks what is adsorbed. Energies are electronic, with no zero-point energy unless they say so. PET-MAD ran with D3 dispersion. The slab is Rh72, with its lowest 36 atoms held, in a cell of 1.07 nm² by 25 Å, with a dipole correction. Its k-mesh is 2×2 shifted for structures and 3×3 for energies, which are extrapolated from a Gaussian smearing of 0.2 eV. Each energy had a search for lower electronic states. rev-vdW-DF2's also tested for a magnet, and the other methods have spin only where it found one. In a bond or a structure the slab's atoms are marked (s) and the layer's (l), and z is from the slab's highest atom under the layer alone. Atoms count as bonded within 1.22 times the sum of their covalent radii plus 0.1 Å, and hollows of different stacking aren't told apart. Wavenumbers are with the slab held still, so by the reduced mass the stretch of a bond to one of its atoms is too low, by up to about half where that atom is much the lighter. The layer is held still too, so the stretch of a heavy atom's bond to one of its light atoms can be several times too low. The layer's copies are spectators, and whatever the equation names is added to them. Every structure has that same count, which stay whole on the slab but are arranged anew, and its energy is taken against the layer alone, as its own search arranged it, which needn't be the lowest way. What is added can squeeze the spectators into the rest of a small cell, which can cost more than on a wide face at this coverage. Only a metal atom that is added, bare or in a complex, may bond to spectators, and not if one of its ligands is their like. Any other bond to one counts as another species, and so as another step. Whether such a layer would form, or last at a process's temperature, isn't tested here. Each reactant and product is at its lowest found, in a cell of its own with the whole layer. But RhCl(CO)2* was sought by landing the free molecule, so a lower form may lie behind a barrier. A path may pass through such a form, and the values still count from the given one.", "the_layer_alone_in_rev-vdW-DF2": {"copies_by_their_bonds": {"N to 3 Rh": 4, "N to 4 Rh": 4}}, "search": "The learned potential PET-MAD began 18 scans and 40 guesses with the bonds half made, tried tops in 64 further arrangements of the spectators, and refined the lowest. DFT tried 2 of its lowest paths, and a lower one may exist. Moves between sites, of the spectators too, are taken to be faster than the step.", "known_errors": ["Against 15 barriers of small molecules on Ru, Rh, Ir and NiAl, derived from measurements (three are those of functionals that match molecular beams, one of them RPBE), the mean absolute error was 0.41 eV (46% of the mean size) in rev-vdW-DF2, 0.50 (55%) in r²SCAN+rVV10, 0.35 (39%) in optB88-vdW and 0.16 (18%) in RPBE. On average rev-vdW-DF2 put the 7 from the gas 0.56 eV (77%) too low, the 5 splittings on the surface 0.29 eV (31%) too low and the 3 recombinations 0.28 eV (22%) too high. In rev-vdW-DF2, 29 differences between them of over 0.2 eV (0.87 on average) were 58% off, and 86% had the right sign. So rev-vdW-DF2 missed our pass mark (0.2 eV and 25%, with differences under 50% off and 85% right in sign). RPBE met it. Trends between faces are barely tested. No measured case had a halogen, a precursor or a large ligand, or was on Mo or a silicide.", "In all 26 whole reactions that were checked against tabulated enthalpies (of metal halides, carbonyls and RuO₄), all four methods put the way from the gaseous precursor to the film too far uphill, by a mean 1.6 to 1.9 eV a molecule (47% to 57% of the mean size). Their spread doesn't show this error, and how it's shared among the steps is unknown.", "That check is of clean faces. Among spectators only two values were checked, water's binding among O on Ru and CO's barrier to burning among O on Rh (with 0.44 of a layer, against the measured 0.5), and the mean absolute error was 0.18 eV (20% of the mean size) in rev-vdW-DF2, 0.33 (37%) in r²SCAN+rVV10, 0.18 (21%) in optB88-vdW and 0.27 (30%) in RPBE. These are too few for a pass.", "A lower arrangement may exist. A fragment that is no step's reactant has seldom had such a start.", "Of 161 random states and tops on covered faces, a search twice as long from another seed found one lower by over 0.1 eV for 29 (18%), by 1.12 eV at most, and only a higher one for 25. It found one for 1 of the 2 that had none.", "In 14 random cases with no spin in the narrower cells, VASP's r²SCAN+rVV10 gave the saddles' heights over their two ends within 0.008 eV of this program's on average (1.0% of their mean size), and 0.04 eV at worst."], "outcome": "The top is a saddle that was converged on DFT's forces, with a negative curvature along its mode. DFT relaxations from its two sides gave the structures before and after it. Those could stop at 0.05 eV/Å, so either may be a shelf and no true minimum.", "top_above_the_reactants_eV": {"covered": {"rev-vdW-DF2": 0.01, "r²SCAN+rVV10": 0.0, "optB88-vdW": 0.01, "RPBE": 0.01, "range": "0.01 eV, of values near zero (0.01 eV without RPBE)"}}, "top_above_the_free_molecule_eV": {"covered": {"rev-vdW-DF2": -3.1, "r²SCAN+rVV10": -3.62, "optB88-vdW": -3.1, "RPBE": -1.36, "range": "2.26 eV, 81% of their mean size (0.52 eV without RPBE)", "signs": "agree"}}, "entrance": "PET-MAD pressed the molecule through the layer onto the slab and lifted it off in several ways, and DFT relaxed only the highest point of the lowest one or two, with the height of its centre held and springs that keep its bonds from stretching far, which can raise it. A point whose layer then moved by over 0.8 Å is passed over, so the easiest way in may be lower. It lay 4.0 Å from the slab, and at -0.65 eV against the free molecule in rev-vdW-DF2. So no clear barrier over the gas was seen, but the potential may hide one further in.", "rates": {"about": "By transition-state theory, at kT/h over the highest in free energy of the top and the two sides, with no tunnelling, diffusion or count of equivalent paths. Where two fragments meet, a constant is per site, and is to be multiplied by both coverages. The adsorbate's atoms vibrate harmonically on a rigid slab, with imaginary modes and those under 50 cm⁻¹ raised to that, which understates the entropy of what is loosely bound. They leave out the layer's own vibrations and the entropy of its arrangements. The products apart have no energy here, so no rise to them is counted.", "°C": [200, 300, 400], "forward": {"rev-vdW-DF2_zero_point_change_to_the_top_eV": -0.01, "rev-vdW-DF2_prefactor_over_the_top_at_300_°C_per_s": "2.9e+12", "log10_rate_constant_per_s": {"rev-vdW-DF2": [12.5, 12.5, 12.5], "r²SCAN+rVV10": [12.5, 12.5, 12.5], "optB88-vdW": [12.5, 12.5, 12.5], "RPBE": [12.5, 12.5, 12.5], "range": [0.0, 0.0, 0.0], "range_without_RPBE": [0.0, 0.0, 0.0]}}, "from_the_gas": {"about": "Of an ideal gas that is trapped at every collision, and then either leaves or takes this step, on 15 sites a nm². It assumes a free way to where the path begins, which may be a ready hole in the layer, so the real chance may be orders of magnitude lower.", "collisions_per_site_and_s_at_10_Pa": [5800.0, 5300.0, 4900.0], "log10_chance_per_collision_if_the_way_in_is_free": {"rev-vdW-DF2": [0.0, 0.0, 0.0], "r²SCAN+rVV10": [0.0, 0.0, 0.0], "optB88-vdW": [0.0, 0.0, 0.0], "RPBE": [0.0, 0.0, 0.0], "range": [0.0, 0.0, 0.0], "range_without_RPBE": [0.0, 0.0, 0.0]}}}, "in_rev-vdW-DF2": {"apart": {"RhCl(CO)2*": "Rh to 5 Rh; C to 1 Rh (×2); Cl to 1 Rh"}, "along_the_path": {"before": {"eV_against_the_top_on_the_structures_mesh": -0.01, "parting_Rh1–Cl6_Å": 2.53, "bonded": "Rh to 5 Rh; C to 1 Rh (×2); Cl to 1 Rh"}, "top": {"eV_against_the_top_on_the_structures_mesh": 0.0, "parting_Rh1–Cl6_Å": 2.72, "bonded": "Rh to 5 Rh; C to 1 Rh (×2); Cl to 2 Rh"}, "after": {"eV_against_the_top_on_the_structures_mesh": -0.04, "parting_Rh1–Cl6_Å": 3.29, "bonded": "Rh to 5 Rh; C to 1 Rh (×2); Cl to 2 Rh"}}, "at_the_top": {"bonds_to_the_slab_Å": {"Rh1–Rh(s)": [2.61, 2.66, 2.66, 2.72, 2.76], "C2–Rh(s)": [2.04], "C4–Rh(s)": [2.1], "Cl6–Rh(s)": [2.43, 2.79]}, "own_bonds_Å": {"Rh1–C2": 1.94, "C2–O3": 1.19, "Rh1–C4": 1.92, "C4–O5": 1.19, "Rh1–Cl6": 2.72}, "bader_charge_e": -0.8, "bader_charges_e": {"Rh1": 0.3, "C2": 0.82, "O3": -1.12, "C4": 0.81, "O5": -1.12, "Cl6": -0.49}, "work_function_eV": {"the_layer_alone": 3.67, "with_it": 4.57}, "wavenumbers_cm-1": "44i 74 84 86 119 133 170 205 210 223 330 345 406 450 495 531 1742 1777", "to_the_nearest_spectators_Å": ["O5–H(l) 2.12", "Cl6–H(l) 2.33", "O3–H(l) 2.37"], "structure_Å": "Rh1 0.00 0.00 0.70; C2 0.92 -1.53 1.46; O3 1.76 -1.80 2.25; C4 1.29 1.27 1.34; O5 1.71 1.70 2.36; Cl6 -2.42 0.40 1.89; Rh(s) -0.89 0.71 -1.70; Rh(s) 1.18 -0.98 -1.60; Rh(s) 1.57 1.53 -0.72; Rh(s) -0.14 -2.65 0.10; Rh(s) -2.34 -0.95 -0.14; Rh(s) -4.35 0.72 -0.09; H(l) 3.05 3.33 2.15; H(l) -2.36 2.54 0.97; H(l) 3.75 -2.20 1.02"}}, "notes": ["On the clean face's lowest proposed path DFT found no saddle, as it only falls towards the products, so there is no top to compare."], "doubts": ["Some of these results are doubtful; see the notes after them."], "notes_on_the_results": {"doubts": ["In rev-vdW-DF2 1 of 5 starts of RhCl(CO)2* didn't stay as they were. The lowest of those became Rh(CO)2* + Cl*, 0.14 eV above the given state, which may be short-lived.", "In rev-vdW-DF2 2 of 5 starts of RhCl(CO)2* on the clean face didn't stay as they were. The lowest of those became Rh(CO)2* + Cl*, 0.30 eV below the given state, which may be short-lived.", "On PET-MAD 28 of 112 starts of RhCl(CO)2* on the clean face broke up, so it may split as it lands. Its state is only the lowest that stayed whole."]}, "run_times": ["a search for a fragment's layers with the learned potential PET-MAD (120 atoms): 2,578 s on 16 vCPUs (AMD EPYC).", "anneals by molecular dynamics, and relaxations with a learned potential, and not DFT (88 atoms): 106 s on one shared H100.", "relaxations with a learned potential, and not DFT (88 atoms): 1 s on one shared H100.", "rev-vdW-DF2 relaxation of a slab in our DFT code, 5 runs (88 atoms): 53 to 131 s each on 16 vCPUs (AMD EPYC).", "rev-vdW-DF2 single point on a slab in our DFT code, with a search for lower electronic states, 3 runs (88 to 94 atoms): 72 to 946 s each on 16 vCPUs (AMD EPYC, Intel Xeon).", "a search for a fragment's poses with the learned potential PET-MAD (78 atoms): 1,270 s on 16 vCPUs (AMD EPYC).", "a search for a step's saddles with the learned potential PET-MAD, 2 runs (78 to 94 atoms): 686 to 852 s each on 16 vCPUs (AMD EPYC, Intel Xeon).", "a search for a fragment's poses among spectators with the learned potential PET-MAD (94 atoms): 660 s on 16 vCPUs (Intel Xeon).", "rev-vdW-DF2 search for a saddle and its ends in our DFT code, with the learned potential PET-MAD choosing the steps (94 atoms): 1,868 s on 16 vCPUs (Intel Xeon).", "r²SCAN+rVV10 single point on a slab in our DFT code, with a search for lower electronic states, 2 runs (88 to 94 atoms): 187 to 348 s each on 16 vCPUs (AMD EPYC).", "optB88-vdW single point on a slab in our DFT code, with a search for lower electronic states, 2 runs (88 to 94 atoms): 73 to 153 s each on 16 vCPUs (AMD EPYC, Intel Xeon).", "RPBE single point on a slab in our DFT code, with a search for lower electronic states, 2 runs (88 to 94 atoms): 36 to 64 s each on 16 vCPUs (AMD EPYC).", "rev-vdW-DF2 force constants of an adsorbate by finite differences in our DFT code (94 atoms): 1,086 s on 16 vCPUs (Intel Xeon)."]}